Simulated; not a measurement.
{"formula": "Ba2InSnTe5", "space_group": "Cmc2_1", "property": "relaxed structure and formation energy", "method": {"name": "r²SCAN+rVV10", "program": "dft"}, "notes": ["A learned potential took the relaxation's first steps, and DFT finished it. No distortion of lower symmetry was looked for, except any that an order of spins or orbitals brings, so the crystal may be unstable against one.", "The values with spin–orbit coupling rest on a further run, with no atom moved. All the others leave it out.", "The hull is built from a list of measured and predicted phases of these elements, in the same method. Most of those were relaxed by a learned potential and then loosely by DFT, which in a few left the potential's cell as it was.", "The states at the Fermi level are averaged over about 0.1 eV.", "A label such as Ba1 counts that element's sites, in the structure's order.", "The formation energy is relative to bcc Ba, fcc In, grey Sn and trigonal Te.", "Our list of phases has no other structure of this formula, so none was compared."], "structure": {"cell": {"a": 4.611, "b": 20.685, "c": 13.63}, "sites": [["Ba", "4a", 0, 0.1121, 0], ["Ba", "4a", 0, 0.1247, 0.3783], ["In", "4a", 0, 0.432, 0.238], ["Sn", "4a", 0, 0.2229, 0.6624], ["Te", "4a", 0, 0.0488, 0.6234], ["Te", "4a", 0, 0.2804, 0.0161], ["Te", "4a", 0, 0.303, 0.3173], ["Te", "4a", 0, 0.36, 0.6865], ["Te", "4a", 0, 0.5002, 0.412]], "relaxed_in": "r²SCAN+rVV10", "before_relaxation": {"source": "a calculated one from the Alexandria database", "space_group": "Cmc2_1", "cell": {"a": 4.651, "b": 21.129, "c": 13.757}, "sites": [["Ba", "4a", 0, 0.111, 0], ["Ba", "4a", 0, 0.124, 0.3763], ["In", "4a", 0, 0.4308, 0.2351], ["Sn", "4a", 0, 0.2238, 0.6586], ["Te", "4a", 0, 0.0499, 0.6186], ["Te", "4a", 0, 0.2777, 0.01], ["Te", "4a", 0, 0.3033, 0.3157], ["Te", "4a", 0, 0.3597, 0.6854], ["Te", "4a", 0, 0.4997, 0.409]]}}, "values": {"formation_energy_eV_per_atom": -1.131, "energy_above_hull_meV_per_atom": 20, "cohesive_energy_eV_per_atom": 3.7, "band_gap_eV": 0.0, "states_at_fermi_level_per_eV_per_atom": 0.3, "unenhanced_sommerfeld_coefficient_mJ_per_K2_per_mol_of_atoms": 0.71, "density_g_per_cm3": 5.86, "volume_Å3_per_atom": 36.11, "magnetic_order": "none", "formation_energy_with_spin_orbit_eV_per_atom": -1.127, "band_gap_with_spin_orbit_eV": 0.0, "states_at_fermi_level_with_spin_orbit_per_eV_per_atom": 0.33, "dimensions_of_bonding": 3, "is_polar": true, "nearest_neighbours_Å": {"In–Te": 2.76, "Sn–Te": 2.86, "Ba–Te": 3.48}, "neighbours": {"Ba1": "8 Te at 3.48 to 3.82 Å", "Ba2": "8 Te at 3.49 to 3.78 Å", "In": "4 Te (1 at 2.76, 2 at 2.81 and 1 at 2.88 Å) [InTe₄ tetrahedron, angles 99 to 114°]", "Sn": "6 Te (5 at 2.86 to 3.17 and 1 at 3.64 Å)", "Te1": "2 In at 2.81 Å (110° apart), 1 Sn at 3.64 Å and 2 Ba at 3.69 and 3.73 Å", "Te2": "2 Sn at 3.05 Å (98° apart) and 3 Ba (1 at 3.49 and 2 at 3.56 Å)", "Te3": "1 In at 2.88 Å, 2 Sn at 3.17 Å and 3 Ba (1 at 3.78 and 2 at 3.82 Å)", "Te4": "1 Sn at 2.86 Å and 4 Ba (2 at 3.48 and 2 at 3.50 Å)", "Te5": "1 In at 2.76 Å and 4 Ba at 3.49 Å"}, "lowest_mixture_of_other_formulas": [{"formula": "BaIn2Te4", "space_group": "Cccm", "share_of_atoms": 0.389, "formation_energy_eV_per_atom": -0.959, "structure_is_from": "the Materials Project"}, {"formula": "BaTe", "space_group": "Fm-3m", "share_of_atoms": 0.222, "formation_energy_eV_per_atom": -2.114, "structure_is_from": "the Materials Project"}, {"formula": "Ba2SnTe5", "space_group": "Pnma", "share_of_atoms": 0.222, "formation_energy_eV_per_atom": -1.176, "structure_is_from": "the Materials Project"}, {"formula": "SnTe", "space_group": "Fm-3m", "share_of_atoms": 0.167, "formation_energy_eV_per_atom": -0.283, "structure_is_from": "the Materials Project"}], "energy_above_that_mixture_meV_per_atom": 20}, "notes_on_the_results": {"notes": ["Through its 8 Te, Ba1 shares faces with 3 Ba, edges with 3 Ba, 2 In and 3 Sn, and corners with 4 Ba, 2 In and 3 Sn. Through its 8 Te, Ba2 shares faces with 3 Ba and 1 Sn, edges with 3 Ba and 2 Sn, and corners with 4 Ba, 5 In and 2 Sn. Through its 4 Te, In shares edges with 2 Ba and 2 Sn, and corners with 7 Ba and 2 In (In–Te–In 110°). Through its 6 Te, Sn shares a face with 1 Ba, edges with 5 Ba, 2 In and 2 Sn, and corners with 5 Ba.", "No moments survive from a start with parallel spins. The first, coarse run had moments, which died in the relaxation."], "on_the_method": {"known_error": "On compounds with a large volume per atom in our tests, it missed measured formation enthalpies by 0.06 eV per atom and volumes by 1.7% on average. Its competing phases and elements may have used any of our builds. Put on one zero, their energies agreed within 0.13 meV per atom in nine of ten, but about one magnetic run in fifty ended in another state."}}, "run_times": {"relaxation_and_ground_state": ["The learned potential PET-MAD, first guess at the structure, which DFT may not use (18 atoms): 11 s on 4 vCPUs (AMD EPYC).", "r²SCAN+rVV10 single point (18 atoms, 20 k-points, spin-polarised): 1.8 min on 4 vCPUs (Intel Xeon).", "r²SCAN+rVV10 single point, 2 runs (18 atoms, 81 k-points, light settings): 19 s and 42 s (spin-polarised) on 16 vCPUs (Intel Xeon).", "r²SCAN+rVV10 relaxation, 3 runs (18 atoms): from 92 s (144 k-points, 6 steps) to 6.2 min (81 k-points, spin-polarised, 11 steps) on 16 vCPUs, summing to 14 min.", "r²SCAN+rVV10 single point with band energies (18 atoms, 80 k-points, bands at 99 k-points): 2.1 min on 16 vCPUs (Intel Xeon).", "r²SCAN+rVV10 single point with density of states (18 atoms, 60 k-points, 480-point k-mesh for the density of states): 98 s on 16 vCPUs (Intel Xeon).", "r²SCAN+rVV10+SOC single point with density of states (18 atoms, 60 k-points, 480-point k-mesh for the density of states): 5.2 min on 16 vCPUs (Intel Xeon).", "Together these used 6.5 vCPU-hours."]}}